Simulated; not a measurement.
{"formula": "CeNi2B2C", "space_group": "I4/mmm", "property": "plasma frequency and Fermi velocity", "method": {"name": "r²SCAN", "program": "The DFT code and BoltzTraP2 26.3.1", "known_error": "In our tests on 28 metals, its plasma frequencies missed the measured ones by 13% in the median and were mostly too high, most of all in the magnets Fe and FeSn, at 1.7 and 2.6 times the measured."}, "notes": ["BoltzTraP2 interpolated the bands from 5061 irreducible k-points. The sums over the Fermi surface are at 300 K, without spin–orbit coupling. The plasma frequency is Drude's, unscreened. All electrons are taken to have one mean free path λ, which isn't calculated. Correlations that make electrons heavier are left out.", "These are the figures of the magnetic order that is given, and can change much with that order.", "Where Ce's 4f states lie at the Fermi level, their correlation can make the real velocity and plasma frequency far lower.", "The remaining notes are on the crystal's structure and ground state.", "r²SCAN leaves the 4f electron of trivalent Ce at the Fermi level, which can make an insulator a metal. A partly filled 4f shell has several states in r²SCAN, and a calculation can end in one that is up to 0.1 eV per atom above the lowest.", "r²SCAN can give a metal moments that are too large, or that the real one lacks, and can choose the wrong order."], "values": {"plasma_frequency_eV": 4.23, "rms_fermi_velocity_1e5_m_per_s": 3.44, "resistivity_times_mean_free_path_1e-16_ohm_m2": 10.1, "lowest_plasma_frequency_eV": 3.96, "highest_plasma_frequency_eV": 4.35, "resistivity_times_mean_free_path_along_best_axis_1e-16_ohm_m2": 9.44, "resistivity_times_mean_free_path_along_worst_axis_1e-16_ohm_m2": 11.7, "spin_polarisation_of_current_percent": -22}, "structure": {"cell": {"a": 3.633, "c": 10.104}, "sites": [["Ce", "2a", 0, 0, 0], ["Ni", "4d", 0, 0.5, 0.25], ["B", "4e", 0, 0, 0.3518], ["C", "2b", 0, 0, 0.5]], "relaxed_in": "r²SCAN", "starting_structure": "a calculated one from the Materials Project"}, "ground_state": {"method": "r²SCAN", "program": "dft", "energy_above_hull_meV_per_atom": 0, "magnetic_order": "ferromagnetic"}, "notes_on_the_results": {"notes": ["The plasma frequency is 4.35 eV in the ab plane and 3.96 along c, with a root mean square of 4.23.", "The resistivity times λ is 9.44 × 10⁻¹⁶ Ω m² in the ab plane and 11.7 along c, with a harmonic mean of 10.1.", "The mean plasma frequency is 2.63 eV for the majority spin and 3.31 eV for the minority spin, which add in squares. In these sums the two spins have 0.38 and 0.27 states per eV and atom, with root-mean-square velocities of 2.79 and 4.19 × 10⁵ m/s. With one relaxation time, the current's spin polarisation is 22%, in favour of the minority spin."]}, "run_times": {"this_property": ["r²SCAN single point with band energies (6 atoms, 1,600 k-points, bands at 108 k-points, spin-polarised): 76 s on 4 vCPUs (AMD EPYC).", "r²SCAN single point with band energies, 13 runs (6 atoms, 1,600 k-points, spin-polarised): from 25 s (bands at 320 k-points) to 40 s (bands at 1,012 k-points) on 16 vCPUs (AMD EPYC), summing to 7.0 min.", "BoltzTraP2, band interpolation and Boltzmann transport, 4 runs (6 atoms, 10 bands): from 7 s (108 irreducible k-points) to 27 s (1,724 irreducible k-points) on 4 vCPUs (Intel Xeon), summing to 52 s.", "BoltzTraP2, band interpolation and Boltzmann transport (6 atoms, 10 bands, 5,061 irreducible k-points): 1.8 min on 32 vCPUs (AMD EPYC).", "Together these used 2.9 vCPU-hours."]}}